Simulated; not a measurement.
{"formula": "Mg6Cu16Si7", "space_group": "Fm-3m", "property": "band gap", "method": {"name": "HSE06, without phonons or spin–orbit coupling", "program": "dft", "known_error": "In our tests HSE06 closed several narrow gaps, of up to 0.3 eV, and an optical one of 0.75 eV. A zero can also be false where the real crystal has a lower symmetry."}, "structure": {"cell": {"a": 11.584}, "sites": [["Mg", "24e", 0.2965, 0, 0], ["Cu", "32f", 0.1201, 0.1201, 0.1201], ["Cu", "32f", 0.3319, 0.3319, 0.3319], ["Si", "4a", 0, 0, 0], ["Si", "24d", 0, 0.25, 0.25]], "relaxed_in": "r²SCAN", "starting_structure": "a measured one from the Crystallography Open Database"}, "values": {"band_gap_eV": 0.0}, "ground_state": {"method": "r²SCAN", "program": "dft", "energy_above_hull_meV_per_atom": 0, "band_gap_eV": 0.0, "magnetic_order": "none"}, "run_times": {"this_property": ["HSE06 single point with band energies (29 atoms, 4×4×4 k-mesh, bands at 4 k-points): 3.3 min on 32 vCPUs (AMD EPYC)."]}}